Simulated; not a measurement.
{"formula": "MgSe", "space_group": "Fm-3m", "property": "point defect", "of": {"defect": "interstitial Mg"}, "method": {"name": "HSE06 supercell at one k-point, with the atoms held where r²SCAN left them after a search in PBEsol, and corrected for its size", "program": "VASP 6.6.1, with our DFT code for the band gap and the permittivities, and pydefect 0.10.1 for the correction", "known_error": "This sort of defect wasn't checked systematically, but donors' levels deeper than 0.1 eV were 0.3 eV from measured ones on average, and anion vacancies' 0.5 eV."}, "notes": ["Charges from +2 to 0 were calculated, in a supercell of 54 atoms whose images lie 11.6 Å apart. There, at one mean-value k-point, away from Γ, VASP relaxed four defect structures with PBEsol, and then, with r²SCAN, the best at each charge that the defect held. A relaxation stops, often at its first step in the second functional, once it is predicted to gain under 4 meV more in the first or 8 meV in the second, and that gain is counted. One that runs out of steps may have up to 50 meV left. The size correction (after Kumagai and Oba) uses a static permittivity of 17.2.", "Only the nearest neighbours are listed, so longer bonds may be left out.", "The remaining notes are on the crystal's structure and ground state.", "A real form can lie above another if it is made at high pressure or temperature. DFT can also misrank two forms, as r²SCAN puts rutile above anatase, and hcp Co above bcc.", "The gap in r²SCAN is typically 20 to 30% too narrow, by our tests."], "caution": "Some of these results are doubtful; see the notes after them.", "values": {"host_band_gap_eV": 2.66, "stable_charges": [2, 1, 0], "further_charges_may_be_stable": true, "transition_levels": [{"charges": "+2/+1", "above_valence_band_eV": 2.58, "below_conduction_band_eV": 0.08}, {"charges": "+1/0", "above_valence_band_eV": null, "below_conduction_band_eV": null}]}, "structure": {"cell": {"a": 5.473}, "sites": [["Mg", "4a", 0, 0, 0], ["Se", "4b", 0.5, 0.5, 0.5]], "relaxed_in": "r²SCAN", "starting_structure": "a measured one from the Crystallography Open Database"}, "ground_state": {"method": "r²SCAN", "program": "our DFT code", "energy_above_hull_meV_per_atom": 11, "magnetic_order": "none"}, "notes_on_the_results": {"notes": ["VASP then ran HSE06 on three of the defect's structures and on the perfect cell, with the atoms held. Those are the states that were stable in r²SCAN or might become so, and the hybrid hasn't tested any other charge. The valence-band top is the perfect cell's highest level, moved by r²SCAN's step from its k-point to the true top, and the gap of 2.7 eV is HSE06's by our DFT code.", "As the Fermi level rises through the gap, the defect's charge goes from +2 to +1, then 0. (+2/+1) lies 2.58 eV above the valence-band top and 0.08 eV below the conduction-band bottom. (+1/0) isn't settled: at a charge of 0, a further electron may well be held like the one before it, but this method can't show by how much. It isn't known whether the defect can turn negative.", "Counting from the valence-band top, the study from r²SCAN's energies, in the same gap, has (+2/+1) shallow, about 0.056 eV from the conduction-band bottom by a hydrogen-like model; (+1/0) shallow, about 0.014 eV from the conduction-band bottom by a hydrogen-like model.", "At a charge of +2, it has 4 Se at 2.42 Å and 4 Mg at 2.84 Å. At a charge of +1, with one unpaired electron and 46% of the atoms' spin on two Mg, it has 4 Se at 2.45 to 2.62 Å and 4 Mg at 2.66 to 2.91 Å, and one Mg atom has moved 0.7 Å away from it.", "These further numbers aren't settled. By HSE06's own states, at +2, +1 and 0, (+1/0) lies 0.42 eV inside the conduction band. The energy of so spread an electron depends on the cell. At its one k-point, the perfect crystal's lowest empty level lies 0.73 eV above the conduction-band bottom, and the electron gains up to 0.12 eV by exchange with itself.", "HSE06 often makes so wide a gap too narrow, by a few tenths of an eV or, in the widest, by over 2 eV, so levels may lie further from one edge or both than is given, and one just inside the true gap may be missed.", "The remaining notes are on the crystal's structure and ground state.", "The crystal lies 11 meV per atom above another structure of this formula, one from the Materials Project in space group P6_3mc."]}, "run_times": {"this_property": ["Our DFT code, r²SCAN single point (2 atoms, 6×6×6 k-mesh): 4 s on 4 vCPUs (AMD EPYC).", "Our DFT code, HSE06 single point with band energies (2 atoms, 6×6×6 k-mesh, bands at 1 k-point): 6 s on 16 vCPUs (AMD EPYC).", "Our DFT code, r²SCAN single point with band energies (2 atoms, 432 k-points, bands at 4 k-points): 6 s on 4 vCPUs (AMD EPYC).", "Our DFT code, r²SCAN DFPT Γ-point phonons, permittivity and Born charges with their ground state (2 atoms, 6×6×6 k-mesh, further k-points of its own for the field's response): 9 s on 4 vCPUs (Intel Xeon).", "pydefect, finite-size charge corrections, 7 runs: 2 to 4 s each on 4 vCPUs (AMD EPYC), summing to 19 s.", "Its runs, timed or not, include those on the perfect crystal, and the semilocal search for the defect's structures."]}}